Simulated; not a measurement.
{"formula": "Cu2CdGeSe2S2", "space_group": "Fmm2", "property": "point defect", "of": {"defect": "Ni on Cu's site"}, "method": {"name": "HSE06 supercell at one k-point, with the atoms held where r²SCAN left them after a search in PBEsol, and corrected for its size", "program": "VASP 6.6.1, with our DFT code for the band gap and the permittivities, and pydefect 0.10.1 for the correction", "known_error": "Twelve levels of V to Ni in five semiconductors, none an oxide or halide, lay 0.2 eV too near the valence band on average and up to 0.75."}, "notes": ["Charges from +3 to −1 were calculated, in a supercell of 48 atoms whose images lie 10.4 Å apart. There, at one mean-value k-point, away from Γ, VASP relaxed 21 defect structures with PBEsol, and then, with r²SCAN, the best at each charge that the defect held. A relaxation stops, often at its first step in the second functional, once it is predicted to gain under 4 meV more in the first or 8 meV in the second, and that gain is counted. One that runs out of steps may have up to 50 meV left. The size correction (after Kumagai and Oba) uses a static permittivity of 11.3 to 11.8 by axis, from our DFT code's perturbation theory with r²SCAN. That functional gives this crystal a direct gap of only 0.48 eV, so the permittivity is a rough one, from a coarse k-mesh that avoids the points of high symmetry.", "VASP then ran HSE06 on four of the defect's structures and on the perfect cell, with the atoms held. Those are the states that were stable in r²SCAN or might become so, with any other spin that lay lowest in PBEsol but that neither of the two could hold, and the hybrid hasn't tested any other charge. The valence-band top is the perfect cell's highest level, moved by r²SCAN's step from its k-point to the true top, and the gap of 1.2 eV is HSE06's by our DFT code.", "Where Ni has a partly filled d or f shell, its levels are less sure, since its structures and spins come from semilocal functionals, and a hybrid too can misplace such a shell.", "Only the nearest neighbours are listed, so longer bonds may be left out.", "The remaining notes are on the crystal's structure and ground state.", "r²SCAN puts Cu's and Ag's filled d levels too high, so such a compound's gap is typically 0.6 to 1.1 eV too narrow, and can close."], "structure": {"cell": {"a": 7.944, "b": 7.976, "c": 10.792}, "sites": [["Cu", "8b", 0.25, 0.25, 0], ["Cd", "4a", 0, 0, 0.228], ["Ge", "4a", 0, 0, 0.7329], ["Se", "8c", 0, 0.2324, 0.8714], ["S", "8d", 0.2248, 0, 0.6024]], "relaxed_in": "r²SCAN", "starting_structure": "a calculated one from the Open Quantum Materials Database"}, "values": {"host_band_gap_eV": 1.22, "stable_charges": [1, 0], "transition_levels": [{"charges": "+1/0", "above_valence_band_eV": 0.51, "below_conduction_band_eV": 0.71}]}, "ground_state": {"method": "r²SCAN", "program": "our DFT code", "energy_above_hull_meV_per_atom": 16, "magnetic_order": "none"}, "notes_on_the_results": {"notes": ["As the Fermi level rises through the gap, the defect's charge goes from +1 to 0. (+1/0) lies 0.51 eV above the valence-band top and 0.71 eV below the conduction-band bottom. No negative state was found to be stable in the gap.", "Counting from the valence-band top, the study from r²SCAN's energies, in the same gap, has (+1/0) at 0.69 eV.", "At a charge of +1, with two unpaired electrons and 82% of the atoms' spin on one Ni, it has 2 S at 2.27 Å and 2 Se at 2.42 Å, where Cu had 2 S at 2.29 Å and 2 Se at 2.43 Å. At a charge of 0, with one unpaired electron and 92% of the atoms' spin on one Ni, it has 2 S at 2.23 to 2.26 Å and 2 Se at 2.39 Å, where Cu had 2 S at 2.29 Å and 2 Se at 2.43 Å.", "In HSE06 some of the charge is in a band at a charge of +3, so that state is left out."]}, "run_times": {"this_property": ["Our DFT code, r²SCAN single point (8 atoms, 4×4×4 k-mesh): 10 s on 4 vCPUs (Intel Xeon).", "Our DFT code, HSE06 single point with band energies (8 atoms, 5×5×5 k-mesh, bands at 2 k-points): 1.7 min on 16 vCPUs (Intel Xeon).", "Our DFT code, r²SCAN single point with band energies (8 atoms, 5×5×5 k-mesh, bands at 4 k-points): 13 s on 4 vCPUs (Intel Xeon).", "Our DFT code, r²SCAN DFPT permittivity and Born charges with their ground state (8 atoms, 4×4×4 k-mesh): 14 min on 4 vCPUs (Intel Xeon).", "Our DFT code, r²SCAN DFPT Γ-point phonons with their ground state (8 atoms, 4×4×4 k-mesh): 67 s on 16 vCPUs (Intel Xeon).", "pydefect, finite-size charge corrections, 26 runs: 2 to 3 s each on 4 vCPUs, summing to 53 s.", "Its runs, timed or not, include those on the perfect crystal, and the semilocal search for the defect's structures."]}}